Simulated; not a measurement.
{"material": "amorphous Ta₅₂Ti₂₁Ge₂₀Hf₇ oxide", "nominal_atomic_percent": {"Ge": 6.13, "Hf": 2.15, "O": 69.33, "Ta": 15.95, "Ti": 6.44}, "how_its_cells_were_made": "The learned potential PET-MAD-S 1.6 cooled 6 melts of about 100 atoms (starting temperature 4000 to 4400 K) at 89 to 97 K/ps, with its pressure corrected to DFT's, to 45% of their starting temperature, and then to 300 K in a few ps. VASP, in r²SCAN+rVV10 without spin, then relaxed each glass's atoms and volume at 0 K. Springs kept the hot anions from pairing. So fast a quench leaves more disorder than a real glass has, and the composition may really crystallise or unmix.", "cell": "Number 3 of 5. One cell's values scatter about the glass's.", "atoms_in_the_cell": {"Ge": 6, "Hf": 2, "O": 70, "Ta": 16, "Ti": 7}, "structure": {"method": "A learned potential's quench, last relaxed in r²SCAN+rVV10 by our DFT code.", "cubic_cell_side_angstrom": 11.08, "positions_angstrom": {"Ge": [[0.06, 1.51, 5.12], [3.74, 8.16, 10.3], [8.54, 2.88, 0.42], [8.07, 5.63, 6.12], [10.98, 1.22, 1.19], [6.7, 5.59, 0.18]], "Hf": [[6.06, 7.02, 8.24], [2.14, 7.83, 2.25]], "O": [[7.83, 4.4, 0.83], [1.27, 1.39, 2.18], [8.12, 11.02, 9.28], [3.02, 3.87, 1.81], [7.67, 1.46, 0.91], [10.94, 4.98, 0.0], [2.85, 1.99, 0.1], [1.65, 5.08, 6.2], [5.38, 2.85, 1.04], [0.33, 9.34, 8.12], [6.51, 5.76, 6.78], [2.63, 7.11, 6.91], [9.22, 7.92, 1.99], [6.72, 2.1, 8.47], [7.51, 9.55, 0.64], [10.11, 2.78, 1.34], [4.56, 3.03, 9.5], [5.64, 10.65, 2.13], [8.03, 1.44, 6.31], [10.76, 6.06, 5.22], [4.58, 1.49, 6.79], [9.68, 9.02, 10.08], [1.18, 8.61, 5.78], [9.7, 5.54, 2.74], [0.28, 2.91, 6.08], [1.51, 7.04, 9.12], [6.71, 6.9, 1.35], [7.01, 8.57, 8.99], [9.7, 1.83, 4.17], [3.94, 1.38, 2.7], [0.69, 4.74, 8.36], [9.14, 2.54, 9.95], [9.37, 3.39, 7.55], [9.3, 9.09, 4.31], [6.26, 3.4, 5.51], [3.95, 10.56, 4.71], [9.92, 10.97, 1.6], [5.54, 8.43, 6.6], [4.24, 8.56, 2.38], [2.82, 7.28, 0.38], [6.64, 10.5, 5.44], [0.49, 7.63, 3.57], [3.13, 0.83, 8.87], [3.9, 4.53, 7.4], [8.67, 4.27, 5.15], [2.98, 9.95, 6.88], [0.15, 10.93, 5.69], [2.74, 9.4, 9.55], [2.06, 9.7, 3.39], [8.65, 9.13, 6.92], [5.56, 10.59, 8.22], [10.02, 0.58, 7.91], [6.79, 8.63, 3.55], [1.8, 1.22, 4.62], [2.8, 6.72, 3.89], [6.89, 1.92, 3.41], [4.99, 5.28, 0.23], [5.19, 8.86, 10.96], [1.25, 6.02, 1.63], [3.46, 3.34, 4.66], [0.83, 3.79, 3.26], [0.57, 8.73, 1.06], [2.58, 4.82, 10.11], [5.46, 0.5, 10.49], [2.98, 10.44, 0.94], [7.01, 5.94, 9.62], [9.34, 5.88, 7.29], [8.18, 6.98, 4.97], [4.22, 7.08, 8.99], [0.48, 0.64, 10.68]], "Ta": [[3.95, 3.71, 0.06], [7.97, 2.48, 4.84], [4.56, 3.24, 6.15], [5.07, 10.19, 6.43], [3.78, 10.59, 2.68], [10.74, 4.58, 6.81], [9.74, 7.22, 3.73], [1.93, 10.31, 5.25], [6.16, 8.62, 1.85], [2.4, 2.73, 3.13], [9.59, 9.89, 8.32], [2.38, 0.38, 10.48], [6.64, 10.09, 10.04], [1.54, 6.77, 5.22], [9.9, 9.23, 0.85], [8.57, 1.87, 8.25]], "Ti": [[1.92, 8.59, 7.97], [6.1, 1.45, 1.83], [11.0, 4.71, 1.88], [5.01, 1.39, 8.85], [1.32, 5.98, 10.73], [7.77, 9.01, 5.19], [2.4, 5.5, 7.98]]}}, "density": {"method": "The volume that VASP's r²SCAN+rVV10 gave after the learned potential's quench.", "known_error": "It was 4% from the measured density (root mean square) in 45 oxide glasses and dense films.", "g_per_cm3": 6.28}, "thermal_conductivity": {"method": "Calculated by the harmonic theory of Allen and Feldman, in r²SCAN+rVV10 without spin, by our plane-wave PAW DFT code. That relaxed the cell's atoms again at its volume, to 0.003 eV/Å, and found its force constants by perturbation theory, at 500 eV and Γ. They were interpolated to 4×4×4 wavevectors, with the long-ranged forces of the Born charges. A mode's diffusivity sums its couplings to the others by the heat flux, and we gave that sum's delta function a Gaussian's standard deviation of 1.1 meV, which is four spacings of the lower half of the modes. The modes have Bose–Einstein statistics, and the structure is frozen at every temperature. Anharmonicity, the long free paths of sound waves, any electrons' heat and a film's interfaces are left out.", "known_error": "It usually reads low, and it failed its check on films. For about 55 bulk oxide glasses at room temperature, it gave a median 0.8 of the measured value, and 0.65 to 1.1 for eight in ten. About a quarter of those were measured as diffusivities, which we multiplied by our own heat capacities. For 19 oxide and nitride films the median was 0.8 too, but that range was 0.5 to 1.6, and it predicted the changes between one laboratory's films no better than assuming none. In–Zn and In–Ga–Zn oxides read 0.45 to 0.75, and no oxide of Hf or Zr could be checked. Other temperatures are nearly unchecked, and the cold values can be much lower still, as Si₃N₄'s was at 100 K.", "at_300_k_w_per_m_k": 0.682, "along_x_y_and_z_at_300_k_w_per_m_k": [0.654, 0.622, 0.77], "by_temperature_w_per_m_k": {"100 K": 0.348, "150 K": 0.473, "200 K": 0.564, "250 K": 0.631, "300 K": 0.682, "400 K": 0.748, "500 K": 0.787, "600 K": 0.812}}, "dielectric_response": {"method": "Perturbation theory in r²SCAN+rVV10 by our DFT code, on a shifted 2×2×2 mesh, with the ions' part from the harmonic modes at Γ. One soft mode can dominate that part in a cell.", "known_error": "These weren't themselves checked against measurements. In 356 oxide cells both constants were a median 2% above those of a method in VASP, whose static constant erred by about 25% against measured oxides. That one was 1.6 to 1.8 times too high for five of nine films with much La or Zr, and only 0.4 to 0.6 of the four highest measured constants, those of Nb₂O₅, SrTa₂O₆, LaLuO₃ and a bismuth borate.", "electronic_dielectric_constant": 4.16, "static_dielectric_constant": 16.9, "mean_born_charges_e": {"Ge": 3.78, "Hf": 5.25, "O": -2.35, "Ta": 5.98, "Ti": 5.04}}, "notes_on_the_results": {"remarks": ["One melt gave no relaxation. The relaxation stalled."]}, "run_times": ["r²SCAN+rVV10 relaxation, perturbation theory with a field and Allen–Feldman sums in our DFT code (101 atoms): 641 s on 16 vCPUs (AMD EPYC)."]}